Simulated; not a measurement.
{"formula": "NbV2Sn", "space_group": "P4/mmm", "property": "plasma frequency and Fermi velocity", "method": {"name": "r²SCAN", "program": "The DFT code and BoltzTraP2 26.3.1", "known_error": "In our tests on 28 metals, its plasma frequencies missed the measured ones by 13% in the median and were mostly too high, most of all in the magnets Fe and FeSn, at 1.7 and 2.6 times the measured."}, "notes": ["BoltzTraP2 interpolated the bands from 360 irreducible k-points. The sums over the Fermi surface are at 300 K, without spin–orbit coupling. The plasma frequency is Drude's, unscreened. All electrons are taken to have one mean free path λ, which isn't calculated. Correlations that make electrons heavier are left out.", "These are the figures of the magnetic order that is given, and can change much with that order.", "The remaining notes are on the crystal's structure and ground state.", "r²SCAN can give a metal moments that are too large, or that the real one lacks, and can choose the wrong order."], "values": {"plasma_frequency_eV": 3.24, "rms_fermi_velocity_1e5_m_per_s": 2.97, "resistivity_times_mean_free_path_1e-16_ohm_m2": 14.7, "lowest_plasma_frequency_eV": 3.18, "highest_plasma_frequency_eV": 3.37, "resistivity_times_mean_free_path_along_best_axis_1e-16_ohm_m2": 14.3, "resistivity_times_mean_free_path_along_worst_axis_1e-16_ohm_m2": 14.9}, "structure": {"cell": {"a": 4.363, "c": 3.479}, "sites": [["Nb", "1a", 0, 0, 0], ["V", "2e", 0, 0.5, 0.5], ["Sn", "1c", 0.5, 0.5, 0]], "relaxed_in": "r²SCAN", "starting_structure": "a calculated one from the Alexandria database"}, "ground_state": {"method": "r²SCAN", "program": "dft", "energy_above_hull_meV_per_atom": 35, "magnetic_order": "antiferromagnetic"}, "notes_on_the_results": {"notes": ["The plasma frequency is 3.18 eV in the ab plane and 3.37 along c, with a root mean square of 3.24. On their own k-mesh, these sums have 0.76 states per eV and atom at the Fermi level.", "The resistivity times λ is 14.9 × 10⁻¹⁶ Ω m² in the ab plane and 14.3 along c, with a harmonic mean of 14.7."]}, "run_times": {"this_property": ["r²SCAN single point with band energies, 5 runs (8 atoms, 640 k-points, spin-polarised): from 9 s (bands at 160 k-points) to 49 s (bands at 320 k-points) on 16 vCPUs, summing to 2.2 min.", "BoltzTraP2, band interpolation and Boltzmann transport, 3 runs (8 atoms, 10 bands): from 4 s (72 irreducible k-points) to 5 s (360 irreducible k-points) on 4 vCPUs (Intel Xeon), summing to 14 s.", "Together these used 36 vCPU-minutes."]}}